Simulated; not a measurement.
{"formula": "C8H16O4", "space_group": "I4", "property": "effective masses", "method": {"name": "r²SCAN+rVV10 without spin–orbit coupling or phonons, as the bare bands' conductivity masses, averaged over each edge's carriers at 300 K", "program": "The DFT code and BoltzTraP2 26.3.1", "known_error": "We have no test on crystals of molecules, whose masses depend strongly on the functional, and whose real carriers often hop as small polarons."}, "notes": ["A carrier's mass is the harmonic mean over directions.", "The distance to the next band is the least at one k-point, among the states within 0.1 eV of the edge.", "Coordinates of k are in the reciprocal axes of the conventional cell.", "The remaining notes are on the crystal's structure and ground state.", "In a crystal of molecules, the gap in r²SCAN+rVV10 was typically 35 to 45% narrower than by G₀W₀ in our tests."], "caution": "The crystal's structure or ground state is in some doubt; see the notes after the results.", "structure": {"cell": {"a": 10.316, "c": 3.996}, "sites": [["C", "8c", 0.0492, 0.1583, 0], ["C", "8c", 0.0922, 0.2951, 0.073], ["H", "8c", 0.0221, 0.364, 0.9723], ["H", "8c", 0.0428, 0.1378, 0.7308], ["H", "8c", 0.0983, 0.3086, 0.3436], ["H", "8c", 0.1869, 0.3144, 0.9633], ["O", "8c", 0.0749, 0.8575, 0.1455]], "relaxed_in": "r²SCAN+rVV10", "starting_structure": "a measured one from the Crystallography Open Database"}, "values": {"electron_mass_mₑ": 2.0, "electron_masses_by_direction_mₑ": {"in the ab plane": 3.0, "along c": 1.3}, "electron_density_of_states_mass_mₑ": 2.0, "effective_density_of_conduction_states_at_300_K_per_cm3": 7.1e+19, "conduction_bottom_at": "Γ", "distance_to_the_next_conduction_band_eV": 0.44, "hole_mass_mₑ": 1.9, "hole_masses_by_direction_mₑ": {"in the ab plane": 14, "along c": 0.69}, "hole_density_of_states_mass_mₑ": 8.7, "effective_density_of_valence_states_at_300_K_per_cm3": 6.4e+20, "valence_top_at": "zone-boundary point k = (0.5, 0.5, 0.5)", "distance_to_the_next_valence_band_eV": 0.07}, "ground_state": {"method": "r²SCAN+rVV10", "program": "dft", "energy_above_hull_meV_per_atom": 154, "magnetic_order": "none"}, "notes_on_the_results": {"notes": ["The remaining notes are on the crystal's structure and ground state.", "Its volume ends 6% smaller than in the measured structure from which it began. The calculation leaves out thermal and zero-point expansion.", "Another structure of this formula, a measured one (COD 7225252) in space group P-1, made of separate C₄H₈O₂ molecules, lies 23 meV per atom below the crystal."]}, "run_times": {"this_property": ["r²SCAN+rVV10 single point with band energies, 5 runs (28 atoms, 48 k-points): from 6 s (bands at 267 k-points) to 23 s (bands at 320 k-points) on 16 vCPUs, summing to 83 s.", "BoltzTraP2, band interpolation and Boltzmann transport (28 atoms, 6 bands, 569 irreducible k-points): 5 s on 4 vCPUs (Intel Xeon).", "Together these used 22 vCPU-minutes."]}}